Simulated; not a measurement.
{"formula": "NbNiRuZn", "space_group": "I-4m2", "property": "orbital make-up of the electronic states", "method": {"name": "r²SCAN, with Löwdin's projections of the states", "program": "our DFT code", "known_error": "In our tests on 61 crystals, our DFT code and VASP agreed within 0.05 eV on a centre and 1 point on a share nine times in ten, but another choice of orbitals often changes a share by 10 to 60% of itself, and typically moves a centre by 0.1 eV, or by 0.3 for an early metal's d and 0.7 for a metal's p."}, "notes": ["Our DFT code projects the states on free atoms' orbitals, made orthogonal by Löwdin's method, and our own script averages over energy, so counts and shares are approximate.", "A shell's centre is the mean energy of the middle 80% of its filled states, over all its element's atoms, and its marks are the means around their 10% and 90% points. Its count includes its share of the bonds, so a formally empty shell has one too.", "In our tests against measurement (in arXiv:1505.05245 and arXiv:2007.11150), r²SCAN put the d states of Zn and Cd 1.6 to 3.2 eV too high.", "Energies are from the Fermi level, and states are counted down to −12 eV, or −17 for Nb 4d and Zn 3d. A shell may have gaps between its marks, so its centre is a mean and needn't be a level. Weight in a distant band can pull a mark far out, and the centre too.", "Densities of states are of both spins, and are converged to about 5%, except beside narrow peaks and in dips. Those at the Fermi level are averaged over about 0.1 eV, so beside a steep edge they take in its tail.", "The rest of the states lies in shells that aren't named, such as most elements' outer s, or in no orbital, as between the atoms. Most metals' empty p shells aren't projected on, so their neighbours' counts and shares take in part of that weight."], "structure": {"cell": {"a": 3.999, "c": 6.897}, "sites": [["Nb", "2a", 0, 0, 0], ["Ni", "2c", 0, 0.5, 0.25], ["Ru", "2d", 0, 0.5, 0.75], ["Zn", "2b", 0, 0, 0.5]], "relaxed_in": "r²SCAN", "starting_structure": "a calculated one from the Alexandria database"}, "values": {"filled_shells": {"Nb 4d": {"electrons_per_atom": 4.4, "centre_eV": -2.94, "lower_mark_eV": -5.6, "upper_mark_eV": -0.8}, "Ni 3d": {"electrons_per_atom": 8.8, "centre_eV": -2.21, "lower_mark_eV": -3.5, "upper_mark_eV": -1.1}, "Ru 4d": {"electrons_per_atom": 7.5, "centre_eV": -2.54, "lower_mark_eV": -4.8, "upper_mark_eV": -1.0}, "Zn 3d": {"electrons_per_atom": 9.9, "centre_eV": -7.33, "lower_mark_eV": -7.5, "upper_mark_eV": -6.8}}, "states_at_the_fermi_level_per_eV_per_atom": 0.37, "mean_states_per_eV_per_atom_in_ranges_from_the_fermi_level": {"−1.5 to 0 eV": 0.96, "−0.3 to 0 eV": 0.39, "0 to 0.3 eV": 0.43, "0 to 1.5 eV": 0.54}, "shares_at_the_fermi_level_percent": {"Nb 4d": 36, "Ru 4d": 22, "Ni 3d": 22, "Zn 3d": 1, "the rest": 19}, "states_at_the_fermi_level_per_eV_per_atom_of_its_element": {"Nb 4d": 0.52, "Ni 3d": 0.32, "Ru 4d": 0.33, "Zn 3d": 0.012}}, "ground_state": {"method": "r²SCAN", "program": "our DFT code", "energy_above_hull_meV_per_atom": 42, "magnetic_order": "none"}, "notes_on_the_results": {"notes": ["Within 1.5 eV of the Fermi level the density of states, per eV and atom and averaged over about 0.1 eV, is highest (1.96) at −1.45 eV. Within 1.5 eV of the Fermi level it is lowest (0.26) at +1.20 eV."]}, "run_times": {"this_property": ["Our DFT code, r²SCAN single point with density of states (4 atoms, 10×10×10 k-mesh, 19×19×19 k-mesh for the density of states): 45 s on 4 vCPUs (Intel Xeon)."]}}